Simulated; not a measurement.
{"formula": "BaSr2CaIn4", "space_group": "R-3m", "property": "orbital make-up of the electronic states", "method": {"name": "r²SCAN, with Löwdin's projections of the states", "program": "our DFT code", "known_error": "In our tests on 61 crystals, our DFT code and VASP agreed within 0.05 eV on a centre and 1 point on a share nine times in ten, but another choice of orbitals often changes a share by 10 to 60% of itself, and typically moves a centre by 0.1 eV, or by 0.3 for an early metal's d and 0.7 for a metal's p."}, "notes": ["Our DFT code projects the states on free atoms' orbitals, made orthogonal by Löwdin's method, and our own script averages over energy, so counts and shares are approximate.", "A shell's centre is the mean energy of the middle 80% of its filled states, over all its element's atoms, and its marks are the means around their 10% and 90% points. Its count includes its share of the bonds, so a formally empty shell has one too.", "Energies are from the Fermi level, and states are counted down to −17 eV. A shell may have gaps between its marks, so its centre is a mean and needn't be a level. Weight in a distant band can pull a mark far out, and the centre too.", "Densities of states are of both spins, and are converged to about 5%, except beside narrow peaks and in dips. Those at the Fermi level are averaged over about 0.1 eV, so beside a steep edge they take in its tail.", "The rest of the states lies in shells that aren't named, such as most elements' outer s, or in no orbital, as between the atoms. Most metals' empty p shells aren't projected on, so their neighbours' counts and shares take in part of that weight.", "The empty d shells of Ba, Sr and Ca are projected on for the shares, and not for the counts.", "The d shells of Ba, Sr and Ca are wide enough to take in part of the neighbours' states, so their weight at the Fermi level can be too high.", "These states are calculated without spin–orbit coupling, which would split Ba 5p and In 5p."], "values": {"filled_shells": {"Ba 5p": {"electrons_per_atom": 5.9, "centre_eV": -13.82, "lower_mark_eV": -14.0, "upper_mark_eV": -13.6}, "In 5s": {"electrons_per_atom": 1.6, "centre_eV": -5.15, "lower_mark_eV": -6.2, "upper_mark_eV": -3.0}, "In 5p": {"electrons_per_atom": 2.6, "centre_eV": -1.24, "lower_mark_eV": -3.6, "upper_mark_eV": -0.3}}, "states_at_the_fermi_level_per_eV_per_atom": 0.5, "mean_states_per_eV_per_atom_in_ranges_from_the_fermi_level": {"−1.5 to 0 eV": 0.73, "−0.3 to 0 eV": 0.51, "0 to 0.3 eV": 0.53, "0 to 1.5 eV": 0.57}, "shares_at_the_fermi_level_percent": {"In 5p": 55, "Sr 4d": 19, "Ba 5d": 11, "Ca 3d": 6, "In 5s": 4, "the rest": 5}, "states_at_the_fermi_level_per_eV_per_atom_of_its_element": {"Ba 5d": 0.44, "Sr 4d": 0.38, "Ca 3d": 0.26, "In 5s": 0.045, "In 5p": 0.55}}, "structure": {"cell": {"a": 5.734, "c": 28.248}, "sites": [["Ba", "3a", 0, 0, 0], ["Sr", "6c", 0, 0, 0.249], ["Ca", "3b", 0, 0, 0.5], ["In", "6c", 0, 0, 0.127], ["In", "6c", 0, 0, 0.3812]], "relaxed_in": "r²SCAN", "starting_structure": "a calculated one from the Alexandria database"}, "ground_state": {"method": "r²SCAN", "program": "our DFT code", "energy_above_hull_meV_per_atom": 55, "magnetic_order": "none"}, "notes_on_the_results": {"notes": ["Within 1.5 eV of the Fermi level the density of states, per eV and atom and averaged over about 0.1 eV, is highest (1.00) at −1.25 eV. It stays above half of that from −1.68 to −0.18 eV, which reaches beyond those 1.5 eV. Within 1.5 eV of the Fermi level it is lowest (0.47) at −0.10 eV."]}, "run_times": {"this_property": ["Our DFT code, r²SCAN single point with density of states, 2 runs (8 atoms, 7×7×7 k-mesh, 14×14×14 k-mesh for the density of states): 30 to 35 s each on 16 vCPUs (AMD EPYC).", "Of these, the runs added for the analysis of the shells (methods run: r²SCAN) used 8.0 vCPU-minutes.", "Of these, the runs added for the analysis of the Fermi level (methods run: r²SCAN) used 9.3 vCPU-minutes.", "A calculation may also rest on runs that weren't added for it."]}}